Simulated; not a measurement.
{"series": "Core levels of the products of the adsorption of the compounds SiX4 on Ir(111), with a quarter layer of O in fcc hollows (2×2)", "what_changes": "the ligands", "about": "These values are gathered from the members' own records, and the series may have further members that aren't given here. A pair of members is compared in the methods that have both. The methods disagree on it if two put it in opposite orders, each by more than any stated margin, and it's otherwise too close to tell if one is within that margin. Signs are counted likewise. A percentage is null where the mean size is within the margin. Agreement between methods doesn't show that they're right.", "quantities": [{"quantity": "Si 2p3/2 binding energy from the Fermi level, in eV", "methods_and_checks": ["Plane-wave PAW DFT in VASP 6.6.1, as the difference of total energies with and without a core hole, corrected on a surface for the hole's periodic images. Each functional takes the same structure, which r²SCAN+rVV10 in our DFT code relaxed, mostly from a learned potential's proposal. Each element's binding energies are tied to one measured line, so the functionals' agreement on their size shows little, and it's their changes between members that test them. The runs have a frozen core, and on our test molecules r²SCAN's 2p shifts of Al, Si, P and S were on average 6 to 7% larger than all-electron PySCF's, by up to 0.6 eV, and some metals' were off by as large a share or more. A small shift whose initial- and final-state parts nearly cancel can be off by a larger one. A member with unlike atoms of an element gives the sort that its note names. Unless the quantity names an element, that atom can be of another element from one member to the next, as the one that binds comes first. Outside metals each face has its own zero, its vacuum level, so a change of binding energy between faces includes that of their potentials, and spectra wouldn't show it as it stands. Members can differ in their site and coverage, and their own records have the known errors."], "members": [{"member": "SiH4", "note": "2p3/2 of Si in SiH2, bonded to 2 H, and to O and Ir of the surface; its sort is unchecked against measurements", "r²SCAN": 100.03, "RPBE": 100.07, "PBEsol": 100.04}, {"member": "SiCl4", "note": "2p3/2 of Si in Cl3Si, bonded to 3 Cl, and to O of the surface; its sort is unchecked against measurements", "r²SCAN": 102.15, "RPBE": 102.03, "PBEsol": 101.98}, {"member": "SiBr4", "note": "2p3/2 of Si in Br2Si, bonded to 2 Br, and to O and Ir of the surface; its sort is unchecked against measurements", "r²SCAN": 100.57, "RPBE": 100.56, "PBEsol": 100.61}, {"member": "Si(OEt)4", "note": "2p3/2 of Si in C6H15O3Si, bonded to 3 O, and to O of the surface; its sort is unchecked against measurements", "r²SCAN": 101.37, "RPBE": 101.28, "PBEsol": 101.26}], "agreement": {"margin": 0.1, "all methods": {"on_each_member's_sign": {"agree": 4, "disagree": 0}, "on_each_pair's_order": {"agree": 6, "disagree": 0}}, "RPBE against r²SCAN": {"on_each_member's_sign": {"agree": 4, "disagree": 0}, "on_each_pair's_order": {"agree": 6, "disagree": 0}, "mean_difference": -0.045, "mean_absolute_difference_as_percent_of_the_mean_size": 0.1, "mean_absolute_difference_in_changes_between_members_as_percent_of_their_mean_size": 7.8}, "PBEsol against r²SCAN": {"on_each_member's_sign": {"agree": 4, "disagree": 0}, "on_each_pair's_order": {"agree": 6, "disagree": 0}, "mean_difference": -0.0575, "mean_absolute_difference_as_percent_of_the_mean_size": 0.1, "mean_absolute_difference_in_changes_between_members_as_percent_of_their_mean_size": 10.5}}}, {"quantity": "shift of the named atom's line from the free molecule's, in eV", "methods_and_checks": ["Plane-wave PAW DFT in VASP 6.6.1, as the difference of total energies with and without a core hole, corrected on a surface for the hole's periodic images. Each functional takes the same structure, which r²SCAN+rVV10 in our DFT code relaxed, mostly from a learned potential's proposal. Each element's binding energies are tied to one measured line, so the functionals' agreement on their size shows little, and it's their changes between members that test them. The runs have a frozen core, and on our test molecules r²SCAN's 2p shifts of Al, Si, P and S were on average 6 to 7% larger than all-electron PySCF's, by up to 0.6 eV, and some metals' were off by as large a share or more. A small shift whose initial- and final-state parts nearly cancel can be off by a larger one. A member with unlike atoms of an element gives the sort that its note names. Unless the quantity names an element, that atom can be of another element from one member to the next, as the one that binds comes first. Outside metals each face has its own zero, its vacuum level, so a change of binding energy between faces includes that of their potentials, and spectra wouldn't show it as it stands. Members can differ in their site and coverage, and their own records have the known errors."], "members": [{"member": "SiH4", "note": "2p3/2 of Si in SiH2, bonded to 2 H, and to O and Ir of the surface; counted from free SiH4's Si bonded to 4 H; its sort is unchecked against measurements", "r²SCAN": -1.36, "RPBE": -1.56, "PBEsol": -1.33}, {"member": "SiCl4", "note": "2p3/2 of Si in Cl3Si, bonded to 3 Cl, and to O of the surface; counted from free SiCl4's Si bonded to 4 Cl; its sort is unchecked against measurements", "r²SCAN": -2.34, "RPBE": -2.42, "PBEsol": -2.27}, {"member": "SiBr4", "note": "2p3/2 of Si in Br2Si, bonded to 2 Br, and to O and Ir of the surface; counted from free SiBr4's Si bonded to 4 Br; its sort is unchecked against measurements", "r²SCAN": -3.37, "RPBE": -3.3, "PBEsol": -3.13}, {"member": "Si(OEt)4", "note": "2p3/2 of Si in C6H15O3Si, bonded to 3 O, and to O of the surface; counted from free Si(OEt)4's Si bonded to 4 O; its sort is unchecked against measurements", "r²SCAN": -0.42, "RPBE": -0.56, "PBEsol": -0.37}], "agreement": {"margin": 0.1, "all methods": {"on_each_member's_sign": {"agree": 4, "disagree": 0}, "on_each_pair's_order": {"agree": 6, "disagree": 0}}, "RPBE against r²SCAN": {"on_each_member's_sign": {"agree": 4, "disagree": 0}, "on_each_pair's_order": {"agree": 6, "disagree": 0}, "mean_difference": -0.0875, "mean_absolute_difference_as_percent_of_the_mean_size": 6.5, "mean_absolute_difference_in_changes_between_members_as_percent_of_their_mean_size": 8.9}, "PBEsol against r²SCAN": {"on_each_member's_sign": {"agree": 4, "disagree": 0}, "on_each_pair's_order": {"agree": 6, "disagree": 0}, "mean_difference": 0.0975, "mean_absolute_difference_as_percent_of_the_mean_size": 5.2, "mean_absolute_difference_in_changes_between_members_as_percent_of_their_mean_size": 6.6}}}, {"quantity": "shift from the substrate's own line, of a surface atom that the species has changed, in eV", "methods_and_checks": ["Plane-wave PAW DFT in VASP 6.6.1, as the difference of total energies with and without a core hole, corrected on a surface for the hole's periodic images. Each functional takes the same structure, which r²SCAN+rVV10 in our DFT code relaxed, mostly from a learned potential's proposal. Each element's binding energies are tied to one measured line, so the functionals' agreement on their size shows little, and it's their changes between members that test them. The runs have a frozen core, and on our test molecules r²SCAN's 2p shifts of Al, Si, P and S were on average 6 to 7% larger than all-electron PySCF's, by up to 0.6 eV, and some metals' were off by as large a share or more. A small shift whose initial- and final-state parts nearly cancel can be off by a larger one. A member with unlike atoms of an element gives the sort that its note names. Unless the quantity names an element, that atom can be of another element from one member to the next, as the one that binds comes first. Outside metals each face has its own zero, its vacuum level, so a change of binding energy between faces includes that of their potentials, and spectra wouldn't show it as it stands. Members can differ in their site and coverage, and their own records have the known errors."], "members": [{"member": "SiH4", "note": "4f7/2 of surface Ir bonded to H and 9 Ir, and to Si of the species; its sort is unchecked against measurements", "r²SCAN": -0.09, "RPBE": -0.1, "PBEsol": -0.14}, {"member": "SiCl4", "note": "4f7/2 of surface Ir bonded to 9 Ir, and to Cl of the species; its sort is unchecked against measurements", "r²SCAN": -0.42, "RPBE": -0.41, "PBEsol": -0.39}, {"member": "SiBr4", "note": "4f7/2 of surface Ir bonded to 9 Ir, and to Si of the species; its sort is unchecked against measurements", "r²SCAN": -0.28, "RPBE": -0.28, "PBEsol": -0.29}, {"member": "Si(OEt)4", "note": "4f7/2 of surface Ir bonded to 9 Ir, and to O of the species; its sort is unchecked against measurements", "r²SCAN": -0.11, "RPBE": -0.13, "PBEsol": -0.12}], "agreement": {"margin": 0.1, "all methods": {"on_each_member's_sign": {"agree": 3, "disagree": 0, "too_close_to_tell": 1}, "on_each_pair's_order": {"agree": 4, "disagree": 0, "too_close_to_tell": 2}}, "RPBE against r²SCAN": {"on_each_member's_sign": {"agree": 3, "disagree": 0, "too_close_to_tell": 1}, "on_each_pair's_order": {"agree": 5, "disagree": 0, "too_close_to_tell": 1}, "mean_difference": -0.005, "mean_absolute_difference_as_percent_of_the_mean_size": 4.4, "mean_absolute_difference_in_changes_between_members_as_percent_of_their_mean_size": 8.6}, "PBEsol against r²SCAN": {"on_each_member's_sign": {"agree": 3, "disagree": 0, "too_close_to_tell": 1}, "on_each_pair's_order": {"agree": 4, "disagree": 0, "too_close_to_tell": 2}, "mean_difference": -0.01, "mean_absolute_difference_as_percent_of_the_mean_size": 11.1, "mean_absolute_difference_in_changes_between_members_as_percent_of_their_mean_size": 20.7}}}]}